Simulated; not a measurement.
{"formula": "Ac3MnAlS7", "space_group": "P6_3", "property": "relaxed structure and formation energy", "method": {"name": "r²SCAN", "program": "dft", "known_error": "On compounds other than oxides and halides in our tests, it missed measured formation enthalpies by 0.06 eV per atom and volumes by 1.6% on average."}, "notes": ["A learned potential took the relaxation's first steps, and DFT finished it. No distortion of lower symmetry was looked for, except any that an order of spins or orbitals brings, so the crystal may be unstable against one.", "The values with spin–orbit coupling rest on a further run, with no atom moved and the spins started along c. All the others leave it out.", "The hull is built from a list of measured and predicted phases of these elements, in the same method. Most of those were relaxed by a learned potential and then loosely by DFT, which in a few left the potential's cell as it was.", "In our tests the cohesive energies of 22 transition metals missed by 0.4 eV per atom on average, and a compound carries its elements' errors in proportion.", "A label such as S1 counts that element's sites, in the structure's order.", "Our list of phases has no other structure of this formula, so none was compared.", "Actinium has no stable isotope, so this crystal is radioactive.", "r²SCAN can choose the wrong magnetic order, or give one to a crystal that really has none."], "caution": "Some of these results are doubtful; see the notes after them.", "structure": {"cell": {"a": 10.643, "c": 6.07}, "sites": [["Mn", "2a", 0, 0, 0], ["Al", "2b", "1/3", "2/3", 0.1556], ["Ac", "6c", 0.1309, 0.3736, 0.7344], ["S", "2b", "1/3", "2/3", 0.5202], ["S", "6c", 0.0793, 0.2273, 0.2546], ["S", "6c", 0.1105, 0.5911, 0.0153]], "relaxed_in": "r²SCAN", "before_relaxation": {"source": "a guess, made by putting other elements into another crystal's structure, and relaxing or resizing it with learned potentials", "space_group": "P6_3", "cell": {"a": 10.575, "c": 6.176}, "sites": [["Mn", "2a", 0, 0, 0], ["Al", "2b", "1/3", "2/3", 0.1496], ["Ac", "6c", 0.1333, 0.3743, 0.7279], ["S", "2b", "1/3", "2/3", 0.5093], ["S", "6c", 0.0812, 0.2277, 0.2597], ["S", "6c", 0.1099, 0.5899, 0.009]]}}, "values": {"formation_energy_eV_per_atom": -2.101, "energy_above_hull_meV_per_atom": 0, "cohesive_energy_eV_per_atom": 5.27, "band_gap_eV": 2.46, "gap_is_direct": false, "least_direct_gap_eV": 2.52, "density_g_per_cm3": 5.51, "volume_Å3_per_atom": 24.81, "magnetic_order": "antiferromagnetic", "kind_of_order_is_decided_in_this_method": true, "net_moment_μB_per_formula_unit": 0.0, "formation_energy_with_spin_orbit_eV_per_atom": -2.096, "band_gap_with_spin_orbit_eV": 2.46, "dimensions_of_bonding": 3, "is_polar": true, "nearest_neighbours_Å": {"Al–S": 2.21, "Mn–S": 2.6, "Ac–S": 2.97}, "neighbours": {"Mn": "6 S (3 at 2.60 and 3 at 2.63 Å) and 2 Mn at 3.04 Å [MnS₆ octahedron]", "Al": "4 S (1 at 2.21 and 3 at 2.26 Å) [AlS₄ tetrahedron]", "Ac": "8 S at 2.97 to 3.44 Å", "S1": "1 Al at 2.21 Å and 3 Ac at 3.06 Å", "S2": "2 Mn at 2.60 and 2.63 Å (71° apart) and 4 Ac at 3.05 to 3.44 Å", "S3": "1 Al at 2.26 Å and 3 Ac (1 at 2.97 and 2 at 3.08 Å)"}, "shortest_distances_of_other_pairs_Å": {"Al–Ac": 3.77, "Mn–Ac": 3.77}, "lowest_mixture_of_other_formulas": [{"formula": "Ac9Al5S21", "space_group": "R3", "share_of_atoms": 0.583, "formation_energy_eV_per_atom": -2.139, "structure_is_by_analogy": true}, {"formula": "Ac2S3", "space_group": "Pnma", "share_of_atoms": 0.25, "formation_energy_eV_per_atom": -2.536, "structure_is_by_analogy": true}, {"formula": "MnS", "space_group": "F-43m", "share_of_atoms": 0.167, "formation_energy_eV_per_atom": -1.12, "structure_is_from": "the Materials Project"}], "energy_above_that_mixture_meV_per_atom": -32}, "notes_on_the_results": {"notes": ["Through its 6 S, Mn shares faces with 2 Mn and 6 Ac, and corners with 6 Ac. Through its 4 S, Al shares edges with 3 Ac, and corners with 6 Ac. Through its 8 S, Ac shares faces with 2 Mn and 2 Ac, edges with 1 Al and 4 Ac, and corners with 2 Mn, 2 Al and 6 Ac.", "The formation energy is relative to antiferromagnetic δ-Mn (lower in r²SCAN than its usual form), fcc Al, fcc Ac and orthorhombic S₈.", "The MnS in the mixture lies 45 meV per atom below its usual form, which is in space group Fm-3m (COD 9008675).", "The relaxed crystal is itself among the listed phases, one built by analogy with a form of La₃MnAlS₇.", "The band gap is indirect, from A to a point near k = (0.31, 0.32, 0). The least direct gap lies at a point near k = (0.31, 0.32, 0). Here k is in the reciprocal axes of the conventional cell.", "Without a U, the gap in r²SCAN of a compound with moments on an open d shell can be several times too narrow."]}, "run_times": {"relaxation_and_ground_state": ["The learned potential PET-OMat, first guess at the structure, which DFT may not use (24 atoms): 10 s on 4 vCPUs (Intel Xeon).", "r²SCAN single point (24 atoms, 36 k-points, spin-polarised): 3.0 min on 4 vCPUs (Intel Xeon).", "r²SCAN single point, 9 runs (spin-polarised): from 28 s (24 atoms, 36 k-points, light settings) to 4.0 min (48 atoms, 32 k-points, light settings) on 16 vCPUs (Intel Xeon), summing to 13 min.", "r²SCAN relaxation, 2 runs (24 atoms, 36 k-points, spin-polarised): 3.8 min (7 steps) and 4.7 min (6 steps) on 16 vCPUs (Intel Xeon).", "r²SCAN single point with band energies, 5 runs (24 atoms, spin-polarised): from 67 s (16 k-points, bands at 12 k-points) to 6.6 min (96 k-points, bands at 105 k-points) on 16 vCPUs (Intel Xeon), summing to 17 min.", "r²SCAN+SOC single point with band energies (24 atoms, 16 k-points, bands at 12 k-points): 11 min on 16 vCPUs (Intel Xeon).", "Together these used 14 vCPU-hours."]}}